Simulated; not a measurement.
{"formula": "CoIr3", "space_group": "I4/mmm", "property": "a calculation that gave no result", "of": {"calculation": "small strains"}, "method": {"name": "small strains, for the crystal as relaxed in r²SCAN", "program": "The DFT code for the ground state"}, "notes": ["The remaining notes are on the crystal's structure and ground state.", "r²SCAN puts the magnetic metals Cr, Fe and Co too low in energy beside many of their compounds, so one that has been made can seem unstable, most of all where that element is among its competing phases.", "A non-collinear magnetic order, of which none was calculated, may be lower.", "r²SCAN can give a metal moments that are too large, or that the real one lacks, and can choose the wrong order."], "caution": "The crystal's structure or ground state is in some doubt; see the notes after the results.", "structure": {"cell": {"a": 3.804, "c": 7.494}, "sites": [["Co", "2a", 0, 0, 0], ["Ir", "2b", 0, 0, 0.5], ["Ir", "4d", 0, 0.5, 0.25]], "relaxed_in": "r²SCAN", "starting_structure": "a calculated one from the Alexandria database"}, "ground_state": {"method": "r²SCAN", "program": "dft", "energy_above_hull_meV_per_atom": 3, "magnetic_order": "ferromagnetic"}, "notes_on_the_results": {"notes": ["A strained cell's electrons did not reach self-consistency.", "The remaining notes are on the crystal's structure and ground state.", "Learned potentials relaxed some other structures of this formula and put them higher, and DFT didn't calculate them, so one may still be lower."]}, "run_times": {"this_calculation": ["r²SCAN relaxation in a fixed cell for the elastic constants (4 atoms, 19×19×19 k-mesh, spin-polarised, 3 steps): 4.2 min on 16 vCPUs (AMD EPYC).", "r²SCAN relaxation in a fixed cell for the elastic constants, with its SCF unconverged, 2 runs (4 atoms, 19×19×19 k-mesh, spin-polarised): 4.4 to 9.2 min each on one H100 GPU.", "r²SCAN relaxation in a fixed cell for the elastic constants, with its SCF unconverged, 2 runs (4 atoms, 19×19×19 k-mesh, spin-polarised): 7.6 to 11 min each on 16 vCPUs.", "Together these used 6.1 vCPU-hours and 14 min of an H100."]}}